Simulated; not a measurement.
{"material": "amorphous Hf₅₈Al₃₇Y₅ oxide", "family": "amorphous high-κ oxides", "design": {"base": "Hf", "second": "Al", "second_percent": 37, "third": "Y", "third_percent": 5, "fourth": null, "fourth_percent": 0, "nitrogen": 0}, "nominal_atomic_percent": {"Al": 13.26, "Hf": 20.79, "O": 64.16, "Y": 1.79}, "method": "One cell of this glass, which learned potentials quenched from the melt and DFT then relaxed. One cell's values scatter about the glass's. Springs kept the hot anions from pairing. So fast a quench leaves more disorder than a real glass has, and the composition may really crystallise or unmix. VASP then calculated the cells in r²SCAN+rVV10 at one k-point, without spin. A cell counts as relaxed if no force is over 0.15 eV/Å. A learned potential proposes how the ions follow a strain or a field, and directions in which it slides are pinned. That can leave one cell's modulus a fifth too high. The moduli are Voigt's averages, an upper bound. Neighbours are counted within 1.32 times the cation's usual distance to its three nearest anions, and their means are over the cations. The mean bond length averages each kind of bond's median. The formation energy is from the elements' crystals and molecules, whose runs had their own cutoff and k-meshes, with no correction. The electrons' responses are plain r²SCAN's. The spectrum is of independent electrons on a finer mesh, with the empty bands raised by HSE06's shift. Tauc's line is fitted where α is 30,000 to 200,000 per cm, and no gap is given where it ends well below the cells' lowest transitions. The index is at 633 nm, from ε∞ in a finite field, with that spectrum's dispersion.", "check_against_measurements": {"summary": "Against measurements on dense films and bulk glasses of oxides and oxynitrides, this method's mean error, and its root-mean-square error in a change, were: density 1% low and 5% (45 cases); Young's modulus 18% low and 21% (29 cases); index 1% high and 3% (34 cases); dielectric constant κ 3% low and 37% (76 cases); Tauc gap 13% low and 23% (31 cases, and 1 with no value). Over amorphous materials of all sorts, they were 1% high and 2% for 50 bond lengths, and 1% high and 13% for 53 coordination numbers. No formation energy or thermal conductivity was compared.", "properties": {"density": {"bar": "met", "least_change_taken_as_resolved": "12%"}, "Young's modulus": {"bar": "missed, with an error in a change of 21% (23% among films), against a bar of 11% and 64% for predicting no change", "least_change_taken_as_resolved": "26%"}, "refractive index": {"bar": "missed, with an error in a change of 4.1% among films, against a bar of 3.5% and 19% for predicting no change", "least_change_taken_as_resolved": "7%"}, "dielectric constant κ": {"bar": "missed, with an error in a change of 37% (45% among films), against a bar of 15% and 90% for predicting no change", "least_change_taken_as_resolved": "57%"}, "Tauc gap": {"bar": "missed, with an error in a change of 23%, against a bar of 9% and 39% for predicting no change", "least_change_taken_as_resolved": "26%"}, "mean bond length": {"bar": "missed, with an error in a change of 2.7% among films, against a bar of 2% and 22% for predicting no change", "least_change_taken_as_resolved": "4%"}, "mean coordination number": {"bar": "missed, with an error in a change of 13% (15% among films), against a bar of 10% and 69% for predicting no change", "least_change_taken_as_resolved": "17%"}}}, "atoms_in_the_cell": {"Al": 14, "Hf": 21, "O": 66, "Y": 2}, "density_g_per_cm3": 7.273, "youngs_modulus_gpa": 170.679, "mean_coordination": 5.595, "mean_bond_length_angstrom": 2.019, "formation_energy_ev_per_atom": -3.565, "static_dielectric_constant": 15.049, "refractive_index": 1.956, "tauc_gap_ev": 5.546, "bulk_modulus_gpa": 140.513, "shear_modulus_gpa": 65.77, "electronic_dielectric_constant": 3.731, "hse06_gap_between_levels_at_gamma_ev": 5.196, "failures": [], "structure_from_the_learned_potential": {"cubic_cell_side_angstrom": 10.702, "positions_angstrom": {"Al": [[10.126, 0.992, 4.987], [3.26, 9.45, 6.443], [5.987, 8.489, 5.309], [4.2, 6.848, 3.204], [4.906, 2.22, 3.848], [1.968, 1.886, 2.964], [8.65, 3.373, 3.71], [8.027, 9.805, 6.755], [6.029, 10.305, 0.781], [2.304, 5.394, 8.654], [9.409, 2.632, 1.152], [8.2, 8.386, 1.893], [5.663, 9.277, 8.447], [6.826, 5.86, 3.003]], "Hf": [[9.158, 5.614, 0.11], [2.43, 2.149, 5.758], [1.102, 2.502, 10.33], [2.013, 7.122, 0.794], [0.439, 7.398, 7.94], [9.005, 6.548, 4.97], [8.914, 8.876, 9.784], [4.253, 5.245, 5.804], [6.471, 2.976, 6.586], [3.693, 1.514, 8.524], [7.302, 6.423, 7.684], [2.839, 10.391, 0.019], [7.313, 0.416, 3.624], [0.952, 4.76, 2.885], [3.79, 9.901, 3.092], [1.394, 7.796, 4.821], [3.523, 4.206, 0.842], [6.472, 3.061, 1.056], [10.668, 0.454, 8.062], [0.194, 10.25, 2.227], [7.273, 1.254, 9.186]], "O": [[10.7, 9.228, 8.72], [10.612, 1.344, 0.933], [8.882, 5.487, 6.695], [8.989, 0.214, 9.176], [10.59, 2.373, 8.749], [5.398, 5.8, 4.206], [5.562, 6.644, 1.983], [6.83, 9.714, 9.999], [2.698, 9.456, 4.751], [10.353, 7.723, 5.976], [7.515, 4.887, 1.454], [2.274, 0.315, 1.95], [5.53, 2.197, 8.16], [8.23, 8.389, 7.838], [7.883, 2.245, 2.516], [3.23, 1.858, 10.516], [5.961, 1.258, 0.162], [5.039, 8.483, 3.874], [7.929, 7.426, 0.441], [8.103, 7.239, 3.199], [4.429, 9.668, 1.038], [3.02, 6.521, 4.753], [1.673, 0.626, 9.205], [9.986, 3.606, 2.602], [1.725, 3.377, 4.25], [4.886, 3.254, 2.385], [1.866, 3.106, 1.663], [7.921, 4.876, 4.141], [0.317, 6.131, 1.327], [1.46, 9.079, 0.515], [0.423, 8.682, 3.349], [6.468, 2.004, 4.787], [3.677, 6.133, 0.111], [4.361, 3.248, 5.411], [7.166, 9.818, 5.173], [0.804, 5.326, 7.642], [3.632, 5.605, 7.586], [0.57, 1.629, 6.356], [9.261, 0.075, 3.555], [8.044, 2.557, 7.673], [7.703, 5.385, 9.376], [9.81, 6.983, 9.491], [5.89, 7.503, 8.723], [7.112, 9.759, 2.077], [10.219, 3.898, 0.089], [5.379, 0.609, 2.94], [0.741, 0.958, 3.795], [2.987, 8.008, 2.449], [0.173, 5.958, 4.252], [9.512, 10.635, 6.362], [9.218, 2.55, 5.12], [5.3, 4.102, 10.572], [6.72, 10.589, 7.657], [9.489, 9.31, 1.064], [3.35, 1.344, 4.017], [6.124, 4.914, 6.795], [3.213, 0.493, 6.763], [8.097, 2.49, 10.633], [4.915, 8.877, 6.684], [1.812, 6.973, 9.394], [2.192, 4.198, 9.965], [4.188, 10.184, 9.084], [7.17, 7.276, 5.758], [1.961, 8.338, 6.855], [2.801, 5.472, 2.318], [2.698, 2.923, 7.559]], "Y": [[5.882, 6.304, 10.595], [10.067, 3.662, 7.092]]}}, "structure_relaxed_by_dft": {"cubic_cell_side_angstrom": 10.696, "positions_angstrom": {"Al": [[10.122, 0.983, 4.984], [3.249, 9.446, 6.444], [5.977, 8.475, 5.304], [4.186, 6.839, 3.21], [4.904, 2.215, 3.847], [1.969, 1.885, 2.964], [8.64, 3.363, 3.707], [8.034, 9.776, 6.737], [6.018, 10.293, 0.767], [2.31, 5.42, 8.669], [9.391, 2.627, 1.15], [8.194, 8.387, 1.894], [5.659, 9.275, 8.433], [6.814, 5.852, 3.004]], "Hf": [[9.143, 5.613, 0.125], [2.432, 2.142, 5.759], [1.092, 2.512, 10.322], [2.001, 7.122, 0.8], [0.411, 7.396, 7.934], [9.0, 6.548, 4.959], [8.905, 8.877, 9.784], [4.255, 5.241, 5.811], [6.477, 2.979, 6.567], [3.698, 1.519, 8.521], [7.316, 6.41, 7.685], [2.833, 10.391, 0.016], [7.307, 0.401, 3.616], [0.947, 4.752, 2.881], [3.786, 9.896, 3.089], [1.393, 7.79, 4.821], [3.524, 4.206, 0.837], [6.462, 3.052, 1.055], [10.667, 0.446, 8.058], [0.204, 10.246, 2.216], [7.274, 1.264, 9.164]], "O": [[0.006, 9.224, 8.732], [10.605, 1.345, 0.937], [8.893, 5.488, 6.689], [8.986, 0.211, 9.163], [10.587, 2.368, 8.735], [5.399, 5.8, 4.216], [5.542, 6.62, 1.982], [6.827, 9.695, 9.989], [2.695, 9.453, 4.752], [10.338, 7.728, 5.968], [7.512, 4.881, 1.46], [2.274, 0.32, 1.95], [5.542, 2.177, 8.133], [8.261, 8.37, 7.826], [7.878, 2.237, 2.507], [3.222, 1.871, 10.512], [5.956, 1.254, 0.151], [5.036, 8.477, 3.866], [7.922, 7.42, 0.45], [8.092, 7.236, 3.197], [4.418, 9.659, 1.037], [3.021, 6.52, 4.753], [1.683, 0.634, 9.201], [9.974, 3.605, 2.598], [1.72, 3.374, 4.255], [4.884, 3.254, 2.388], [1.869, 3.108, 1.67], [7.912, 4.868, 4.141], [0.305, 6.122, 1.332], [1.45, 9.083, 0.53], [0.424, 8.673, 3.345], [6.471, 1.995, 4.776], [3.669, 6.13, 0.097], [4.373, 3.243, 5.404], [7.161, 9.803, 5.163], [0.811, 5.332, 7.651], [3.632, 5.631, 7.589], [0.576, 1.615, 6.349], [9.257, 0.071, 3.549], [8.046, 2.559, 7.664], [7.692, 5.374, 9.381], [9.792, 6.975, 9.488], [5.901, 7.503, 8.706], [7.102, 9.755, 2.066], [10.209, 3.893, 0.091], [5.371, 0.61, 2.936], [0.742, 0.953, 3.792], [2.98, 8.007, 2.452], [0.177, 5.951, 4.258], [9.513, 10.62, 6.355], [9.218, 2.545, 5.115], [5.297, 4.094, 10.559], [6.737, 10.565, 7.647], [9.479, 9.309, 1.067], [3.35, 1.34, 4.016], [6.122, 4.912, 6.794], [3.213, 0.493, 6.765], [8.091, 2.495, 10.618], [4.906, 8.879, 6.675], [1.791, 6.992, 9.403], [2.177, 4.213, 9.968], [4.195, 10.183, 9.079], [7.168, 7.274, 5.761], [1.947, 8.338, 6.857], [2.793, 5.48, 2.315], [2.709, 2.932, 7.554]], "Y": [[5.87, 6.304, 10.583], [10.074, 3.656, 7.082]]}}, "run_times": ["melt and quench on the learned potential PET-MAD-S 1.6 (with VASP's single points, to correct its pressure), 6 runs (98 to 103 atoms): 4,860 to 7,428 s each on 4 vCPUs (AMD EPYC, Intel Xeon).", "r²SCAN+rVV10 relaxation in VASP, 6 runs (98 to 103 atoms): 317 to 480 s each on 16 vCPUs (AMD EPYC, Intel Xeon).", "r²SCAN response to a field in VASP, 4 runs (98 to 103 atoms): 1,462 to 1,682 s each on 16 vCPUs (AMD EPYC).", "r²SCAN+rVV10 force constants in VASP, 4 runs (98 to 103 atoms): 432 to 1,629 s each on 16 vCPUs (AMD EPYC, Intel Xeon).", "r²SCAN+rVV10 elastic constants in VASP, 6 runs (98 to 103 atoms): 917 to 1,251 s each on 16 vCPUs (AMD EPYC, Intel Xeon).", "HSE06 levels in VASP, 4 runs (98 to 103 atoms): 212 to 367 s each on 16 vCPUs (AMD EPYC).", "r²SCAN optical spectrum in VASP, 4 runs (98 to 103 atoms): 689 to 774 s each on 16 vCPUs (AMD EPYC)."]}